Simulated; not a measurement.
{"formula": "Sc5Ru4Pt", "space_group": "P4/mmm", "property": "relaxed structure and formation energy", "method": {"name": "r²SCAN", "program": "dft", "known_error": "On alloys and other crystals with few anions or none in our tests, it missed measured formation enthalpies by 0.05 eV per atom and volumes by 1.5% on average. Its competing phases and elements may have used any of our builds. Put on one zero, their energies agreed within 0.13 meV per atom in nine of ten, but about one magnetic run in fifty ended in another state."}, "notes": ["A learned potential took the relaxation's first steps, and DFT finished it. No distortion of lower symmetry was looked for, except any that an order of spins or orbitals brings, so the crystal may be unstable against one.", "The values with spin–orbit coupling rest on a further run, with no atom moved. All the others leave it out.", "The hull is built from a list of measured and predicted phases of these elements, in the same method. Most of those were relaxed by a learned potential and then loosely by DFT, which in a few left the potential's cell as it was.", "In our tests the cohesive energies of 22 transition metals missed by 0.4 eV per atom on average, and a compound carries its elements' errors in proportion.", "The states at the Fermi level are averaged over about 0.1 eV.", "A label such as Sc1 counts that element's sites, in the structure's order.", "The formation energy is relative to hcp Sc (ferromagnetic in r²SCAN, unlike the real metal; the moments lower that metal by about 40 meV per Sc atom), hcp Ru and fcc Pt.", "Our list of phases has no other structure of this formula, so none was compared."], "values": {"formation_energy_eV_per_atom": -0.757, "energy_above_hull_meV_per_atom": 17, "cohesive_energy_eV_per_atom": 5.86, "band_gap_eV": 0.0, "states_at_fermi_level_per_eV_per_atom": 0.5, "unenhanced_sommerfeld_coefficient_mJ_per_K2_per_mol_of_atoms": 1.18, "density_g_per_cm3": 8.29, "volume_Å3_per_atom": 16.51, "magnetic_order": "none", "formation_energy_with_spin_orbit_eV_per_atom": -0.749, "band_gap_with_spin_orbit_eV": 0.0, "states_at_fermi_level_with_spin_orbit_per_eV_per_atom": 0.51, "dimensions_of_bonding": 3, "is_polar": false, "nearest_neighbours_Å": {"Sc–Ru": 2.72, "Sc–Pt": 2.83}, "neighbours": {"Sc1": "8 Ru at 2.78 Å and 6 Sc (2 at 3.16 and 4 at 3.22 Å)", "Sc2": "8 Ru (4 at 2.76 and 4 at 2.80 Å) and 6 Sc (1 at 3.13, 1 at 3.16 and 4 at 3.22 Å)", "Sc3": "4 Ru at 2.72 Å, 4 Pt at 2.83 Å and 6 Sc (1 at 3.13, 4 at 3.22 and 1 at 3.36 Å)", "Ru1": "8 Sc (4 at 2.76 and 4 at 2.78 Å) and 6 Ru (2 at 3.20 and 4 at 3.22 Å)", "Ru2": "8 Sc (4 at 2.72 and 4 at 2.80 Å), 1 Pt at 3.17 Å and 5 Ru (1 at 3.20 and 4 at 3.22 Å)", "Pt": "8 Sc at 2.83 Å, 2 Ru at 3.17 Å and 4 Pt at 3.22 Å"}, "lowest_mixture_of_other_formulas": [{"formula": "Sc6Ru5Pt", "space_group": "Cmmm", "share_of_atoms": 0.6, "formation_energy_eV_per_atom": -0.739, "structure_is_from": "Alexandria"}, {"formula": "Sc4Ru3Pt", "space_group": "R-3m", "share_of_atoms": 0.4, "formation_energy_eV_per_atom": -0.826, "structure_is_from": "Alexandria"}], "energy_above_that_mixture_meV_per_atom": 17}, "structure": {"cell": {"a": 3.218, "c": 15.938}, "sites": [["Sc", "1a", 0, 0, 0], ["Sc", "2g", 0, 0, 0.1983], ["Sc", "2g", 0, 0, 0.3947], ["Ru", "2h", 0.5, 0.5, 0.1003], ["Ru", "2h", 0.5, 0.5, 0.3011], ["Pt", "1d", 0.5, 0.5, 0.5]], "relaxed_in": "r²SCAN", "before_relaxation": {"source": "a calculated one from the Alexandria database", "space_group": "P4/mmm", "cell": {"a": 3.241, "c": 15.955}, "sites": [["Sc", "1a", 0, 0, 0], ["Sc", "2g", 0, 0, 0.1988], ["Sc", "2g", 0, 0, 0.3957], ["Ru", "2h", 0.5, 0.5, 0.1], ["Ru", "2h", 0.5, 0.5, 0.3011], ["Pt", "1d", 0.5, 0.5, 0.5]]}}, "notes_on_the_results": {"notes": ["The relaxed crystal is itself among the listed phases, one from Alexandria.", "No lower state came from starting with parallel or opposed spins."]}, "run_times": {"relaxation_and_ground_state": ["The learned potential PET-MAD, first guess at the structure, which DFT may not use (10 atoms): 11 s on 4 vCPUs (AMD EPYC).", "r²SCAN single point, 7 runs (10 atoms): from 10 s (50 k-points, spin-polarised) to 25 s (256 k-points, spin-polarised, light settings) on 4 vCPUs (AMD EPYC), summing to 2.0 min.", "r²SCAN single point, 4 runs (20 atoms, 128 k-points, spin-polarised, light settings): 12 to 17 s each on 16 vCPUs (AMD EPYC), summing to 55 s.", "r²SCAN relaxation (10 atoms, 256 k-points, 5 steps): 10 s on 16 vCPUs (AMD EPYC).", "r²SCAN single point with band energies (10 atoms, 288 k-points, bands at 145 k-points): 10 s on 16 vCPUs (AMD EPYC).", "r²SCAN single point with density of states (10 atoms, 162 k-points, 1,296-point k-mesh for the density of states): 16 s on 4 vCPUs (AMD EPYC).", "r²SCAN+SOC single point with density of states (10 atoms, 162 k-points, 1,296-point k-mesh for the density of states): 32 s on 16 vCPUs (AMD EPYC).", "Together these used 39 vCPU-minutes."]}}